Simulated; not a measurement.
{"formula": "Y4C3", "space_group": "I-43d", "property": "surface energy and band edges", "of": {"face": "(1 1 0)", "terminations": ["C, with Y at 0.20 Å beneath it as cut", "C, with C at 0.70 Å and Y at 0.89 Å beneath it as cut"]}, "method": {"name": "r²SCAN on a slab", "program": "dft"}, "notes": ["The cut breaks 27.3 Y–C (2.43 to 3.08 Å) bonds per nm², for the two new faces together.", "The slab's two sides differ, so its energy and stress are their means, and any pair of numbers is in the order of the terminations.", "The slab is bare and stoichiometric. A learned potential (PET-OMat) chose its cut.", "The remaining notes are on the crystal's structure and ground state.", "In an intermetallic compound, boride, carbide or silicide of a transition metal, the gap in r²SCAN can be too wide as well as too narrow."], "caution": "Some of these results are doubtful; see the notes after them.", "values": {"mean_surface_energy_J_per_m2": null, "ionisation_energy_eV": null, "electron_affinity_eV": null}, "structure": {"cell": {"a": 7.879}, "sites": [["Y", "16c", 0.0447, 0.0447, 0.0447], ["C", "12a", 0.375, 0, 0.25]], "relaxed_in": "r²SCAN", "starting_structure": "a calculated one from the Alexandria database", "slab": {"atoms": 42, "thickness_A": 16.7, "surface_cell": {"a": 6.82, "b": 6.82, "gamma": 109.5}}}, "ground_state": {"method": "r²SCAN", "program": "dft", "energy_above_hull_meV_per_atom": 52, "magnetic_order": "none"}, "notes_on_the_results": {"notes": ["As cut, the slab has an electric field inside, from a polar cut or from charge that passes between its sides, and it wasn't relaxed. Another termination of this face needn't have one. Such a field tilts a slab's levels, and makes its energy depend on its thickness. So its figures are unreliable, and none is given as a value."], "on_the_method": {"known_error": "None applies, since it gives no value."}}, "run_times": {"this_property": ["The learned potential PET-OMat, first guess at the structure, which DFT may not use (14 atoms): 10 s on 4 vCPUs (AMD EPYC).", "The learned potential PET-OMat, screening and relaxations of candidate slabs, 3 runs (at most 128 atoms): from 2.2 min (1 face) to 4.5 min (9 faces) on 16 vCPUs (AMD EPYC), summing to 9.4 min.", "r²SCAN relaxation in a fixed cell, 11 runs (cell with vacuum): from 32 s (42 atoms, 9 k-points, 8 steps) to 4.1 min (84 atoms, 24 k-points, 6 steps) on 16 vCPUs (AMD EPYC), summing to 20 min.", "r²SCAN single point, 24 runs: from 12 s (14 atoms, 165 k-points) to 5.2 min (84 atoms, 40 k-points, cell with vacuum) on 16 vCPUs (AMD EPYC), summing to 44 min.", "r²SCAN single point, 3 runs (14 atoms): from 27 s (144 k-points) to 99 s (768 k-points) on 4 vCPUs (AMD EPYC), summing to 2.6 min.", "r²SCAN single point with band energies, 2 runs (cell with vacuum): 89 s (70 atoms, 16 k-points, bands at 16 k-points) and 5.0 min (84 atoms, 40 k-points, bands at 17 k-points) on 16 vCPUs (AMD EPYC).", "r²SCAN single point with band energies, 2 runs (14 atoms, bands at 1 k-point): 9 s (4×4×4 k-mesh) and 10 s (5×5×5 k-mesh) on 4 vCPUs (AMD EPYC).", "HSE06 single point, 5 runs: from 15 s (14 atoms, 4×4×4 k-mesh) to 3.4 min (56 atoms, 6 k-points, cell with vacuum) on 16 vCPUs (AMD EPYC), summing to 10 min.", "Together these used 24 vCPU-hours.", "These runs were for 6 cuts of its faces together."]}}